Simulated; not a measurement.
{"material": "amorphous SiO₂/largely crystalline HfO₂ with an oxide layer of 75% Sc and 25% Sm", "family": "dipole layers between amorphous silica and largely crystalline hafnia", "design": {"dopant": "Sm", "codopant": "Sc", "share": 75}, "added_cations_1e14_per_cm2": {"Sc": 5.44, "Sm": 1.81}, "method": "Learned potentials made this structure. NEP89 quenched the two films, and PET-MAD relaxed them, and then, with every mass set to 25 u, melted the middle of the stack at 5000 K, held it at 3200 K for 4.5 ps, cooled it to 1400 K in 9 ps and then to 100 K, and relaxed it. r²SCAN in our DFT code at 500 eV (PAW, Γ point, dipole correction) then relaxed it for up to 12 steps, towards 0.12 eV/Å. Atoms tagged 0 stayed where the potentials put them, and those tagged 2 moved as one body. The undoped stacks' and crystalline oxides' values were calculated beforehand in our DFT code, with the same PAW files. A threshold shift is the vacuum step of a blank, which is the same stack with a layer of HfO₂, less this stack's. The learned potential is poor for open 4f shells, so it melted Y in place of Sm, and only the DFT relaxation tells the two apart. There Sm is trivalent, with its 4f electrons held in the core, so their levels are left out of the gap.", "check_against_measurements": "This method missed its check: for six elements, differences between mean shifts were 0.32 V off, where 0.25 was allowed and predicting no change gives 0.44. That supports a large change's direction, and not its size. The other quantities are unchecked. Measured with Sc alone, in other stacks: −0.05 V for a whole film of its oxide, with fixed charge taken out (Adachi et al., ECS Transactions 11(4), 157, 2007). No measured shift was compared for Sm.", "limits": "There is no silicon channel, gate metal or fixed charge, and the layer was put at the interface by hand. The potentials have no explicit long-range electrostatics. PET-MAD's energies favour large dipoles more than r²SCAN's do, so it probably exaggerates differences between layers. The slab's free faces can set its gap. The melt's height is fixed by an assumed volume for each oxide, which the added thickness mostly repeats.", "note": "This is one small glass. Its step scatters from glass to glass by 0.6 to 1.2 V, depending on the layer, so only the mean of many is a prediction. A state's shares are as our DFT code divides it among the atoms, and another division would give other shares.", "caution": "Some of these results are doubtful; see the notes after them.", "zero_of_the_shifts": "The blank only adds HfO₂ to HfO₂, which should shift nothing, yet its vacuum step lies 0.26 ± 0.05 V from that of the stack with no layer, for an unknown cause. So the zero of these shifts is unsure by about that much, and those from the blank were mostly more negative than the measured ones. This layer's mean shift is negative from the blank and positive from the stack with no layer, so the calculation doesn't show which way it moves a threshold.", "threshold_shift_of_all_cells_V": {"mean": -0.193, "standard_error": 0.064, "cells": 128, "mean_from_the_stack_with_no_layer": 0.072}, "r2SCAN": {"vacuum_step_hafnia_less_silica_eV": -1.234, "slab_gap_eV": 4.41, "highest_filled_state_shares": {"Si": 0.0, "O": 0.95, "Hf": 0.05, "Sm": 0.0, "Sc": 0.0}, "lowest_empty_state_shares": {"Si": 0.02, "O": 0.33, "Hf": 0.07, "Sm": 0.04, "Sc": 0.55}, "threshold_shift_V": -0.699, "largest_force_left_eV_per_angstrom": 0.1, "dopants": {"Sc": {"effective_coordination_number": 4.69, "oxygen_bond_angstrom": 2.06, "share_of_its_oxygens_on_Si": 0.54, "share_of_its_oxygens_on_Hf": 0.58}, "Sm": {"effective_coordination_number": 5.56, "oxygen_bond_angstrom": 2.337, "share_of_its_oxygens_on_Si": 0.5, "share_of_its_oxygens_on_Hf": 0.67}}, "Si_O_Si_bridges": 40, "oxygens_on_one_Si": 16, "O_O_bonds": 0}, "structure_from_the_learned_potentials": {"cell_angstrom": [10.5, 10.5, 29.0], "elements": "Si O O O O Si Si O O O Si O Si O O Si Si O Si Si O O O O O O O Si O O Si O O O O O O O Si O Si Si O O Si O Si O O O O Si O O O O Si O O O Si O O Si O O Si O O Si Si Si O Hf Hf O O O O O O O O Hf O Hf O O O O O Hf O Hf O Hf O O O O O Hf Hf O O Hf Hf O O O O O Hf Hf O O O O Hf Hf O O O O Hf Hf O O O O Hf Hf O O Hf Hf O Hf Hf O O O Hf O O O O O Sm Sm Sc Sc O O O O Sc Sc O O O O Sc Sc", "tags": "00000101101101110010101010110010110000110110010101101101111000011010010022122212111111222121212112212111221211122211112212211211122222211221221111111111111111111111", "positions_angstrom": [[2.89, 8.423, 5.843], [7.888, 6.806, 6.191], [8.286, 2.009, 7.17], [9.665, 8.575, 5.695], [4.387, 8.602, 5.268], [9.813, 2.464, 15.026], [6.776, 9.222, 8.725], [1.916, 3.852, 11.194], [0.439, 5.032, 13.116], [8.072, 8.752, 7.861], [9.873, 8.894, 11.418], [10.325, 5.416, 10.594], [1.938, 3.24, 6.91], [7.2, 10.46, 9.617], [5.98, 7.369, 12.312], [9.122, 6.247, 9.898], [1.843, 8.073, 8.384], [3.144, 2.26, 6.431], [5.962, 6.399, 15.077], [1.388, 6.0, 6.385], [7.783, 0.83, 12.036], [4.971, 0.527, 5.678], [3.428, 8.116, 12.433], [1.742, 9.541, 5.486], [7.744, 5.958, 10.726], [8.966, 5.626, 8.38], [9.477, 7.827, 10.218], [0.703, 5.21, 14.725], [0.643, 9.047, 7.843], [0.4, 2.81, 6.606], [0.037, 1.349, 10.274], [2.182, 4.626, 6.147], [5.368, 10.283, 11.588], [5.786, 5.641, 16.522], [7.006, 9.18, 5.433], [5.868, 2.868, 6.122], [1.496, 6.551, 7.916], [10.315, 5.756, 6.088], [2.145, 7.876, 11.514], [6.357, 7.977, 9.689], [8.16, 8.385, 6.266], [6.58, 0.562, 10.988], [6.108, 2.977, 13.07], [10.125, 0.452, 6.215], [8.85, 5.644, 6.756], [9.651, 2.474, 10.997], [0.329, 9.528, 6.305], [2.179, 8.263, 9.942], [4.987, 1.571, 8.182], [6.526, 0.309, 14.438], [0.746, 8.344, 12.142], [9.874, 1.693, 7.187], [10.214, 10.344, 10.838], [8.857, 8.905, 12.699], [2.157, 7.042, 5.408], [5.106, 5.753, 10.66], [6.324, 6.809, 10.805], [1.698, 1.55, 10.307], [3.893, 0.412, 14.09], [5.635, 9.435, 7.598], [4.702, 1.822, 6.589], [6.578, 3.609, 8.484], [3.113, 8.473, 7.46], [1.008, 5.081, 11.612], [2.231, 5.437, 15.198], [1.97, 3.516, 8.495], [2.433, 2.955, 9.952], [10.328, 1.296, 8.672], [8.047, 4.34, 6.292], [5.458, 2.686, 9.275], [7.188, 3.207, 7.014], [5.518, 9.542, 5.984], [3.514, 2.124, 21.904], [0.013, 0.653, 23.298], [0.082, 9.528, 19.585], [7.009, 2.123, 21.909], [5.259, 4.611, 23.674], [5.264, 7.052, 23.725], [3.91, 1.064, 18.7], [5.265, 9.86, 23.671], [1.94, 3.499, 20.106], [5.388, 2.78, 16.281], [3.452, 3.562, 17.91], [1.93, 2.141, 18.534], [6.768, 8.463, 17.913], [5.145, 7.359, 17.664], [0.01, 4.651, 21.717], [0.008, 7.374, 21.912], [0.019, 9.902, 21.713], [0.061, 3.854, 15.353], [1.766, 9.857, 23.668], [5.241, 1.934, 14.434], [3.511, 4.652, 21.719], [3.368, 9.78, 19.549], [0.012, 2.126, 21.911], [7.099, 4.872, 19.609], [9.589, 0.371, 18.444], [3.512, 7.372, 21.915], [8.76, 4.611, 23.673], [0.321, 8.719, 17.737], [7.016, 7.37, 21.906], [10.414, 10.354, 16.509], [7.048, 9.625, 19.438], [8.759, 8.779, 20.097], [1.766, 1.799, 23.721], [3.514, 0.653, 23.296], [3.364, 5.028, 19.401], [8.758, 7.055, 23.732], [1.483, 1.278, 16.81], [0.017, 6.601, 15.222], [3.433, 6.033, 17.412], [3.518, 9.897, 21.714], [7.012, 5.904, 23.301], [8.76, 3.241, 22.2], [5.221, 8.961, 20.048], [3.553, 8.638, 17.871], [9.126, 1.748, 16.315], [1.542, 9.499, 15.542], [7.011, 0.655, 23.3], [8.761, 8.491, 22.197], [5.325, 6.047, 19.278], [1.759, 4.607, 23.673], [8.766, 9.864, 23.665], [5.248, 3.499, 19.987], [3.919, 4.467, 15.994], [1.761, 8.488, 22.197], [6.872, 1.0, 18.747], [9.014, 9.444, 15.349], [3.294, 2.848, 14.877], [5.26, 1.804, 23.727], [5.261, 3.243, 22.199], [5.265, 8.489, 22.198], [1.756, 7.049, 23.727], [7.012, 9.9, 21.716], [0.007, 5.903, 23.303], [5.443, 2.38, 18.286], [1.816, 8.556, 20.116], [1.762, 3.241, 22.197], [3.509, 5.902, 23.304], [8.723, 3.368, 20.134], [8.76, 1.804, 23.726], [7.013, 4.648, 21.718], [10.451, 4.747, 19.618], [6.352, 2.138, 10.515], [5.204, 7.825, 15.409], [0.107, 3.206, 18.312], [2.189, 6.228, 11.601], [4.891, 5.452, 14.224], [1.858, 7.6, 16.673], [5.126, 9.243, 13.463], [4.285, 6.129, 12.367], [9.036, 7.71, 14.42], [7.466, 6.591, 14.587], [8.806, 5.823, 19.294], [1.561, 5.874, 19.21], [4.052, 3.115, 9.958], [2.221, 0.959, 14.954], [8.732, 2.241, 18.335], [1.583, 0.503, 19.595], [0.215, 1.186, 14.478], [7.154, 3.582, 18.113], [8.679, 2.532, 13.88], [7.88, 2.859, 12.069], [8.395, 0.311, 13.891]]}, "structure_after_r2SCAN": {"cell_angstrom": [10.5, 10.5, 29.0], "elements": "Si O O O O Si Si O O O Si O Si O O Si Si O Si Si O O O O O O O Si O O Si O O O O O O O Si O Si Si O O Si O Si O O O O Si O O O O Si O O O Si O O Si O O Si O O Si Si Si O Hf Hf O O O O O O O O Hf O Hf O O O O O Hf O Hf O Hf O O O O O Hf Hf O O Hf Hf O O O O O Hf Hf O O O O Hf Hf O O O O Hf Hf O O O O Hf Hf O O Hf Hf O Hf Hf O O O Hf O O O O O Sm Sm Sc Sc O O O O Sc Sc O O O O Sc Sc", "tags": "00000101101101110010101010110010110000110110010101101101111000011010010022122212111111222121212112212111221211122211112212211211122222211221221111111111111111111111", "positions_angstrom": [[2.89, 8.423, 5.843], [7.888, 6.806, 6.191], [8.286, 2.009, 7.17], [9.665, 8.575, 5.695], [4.387, 8.602, 5.268], [9.957, 2.525, 14.907], [6.776, 9.222, 8.725], [1.946, 3.811, 11.189], [0.544, 5.089, 13.067], [8.072, 8.752, 7.861], [9.913, 8.879, 11.379], [10.37, 5.409, 10.557], [1.938, 3.24, 6.91], [7.26, 10.479, 9.561], [6.025, 7.31, 12.27], [9.154, 6.24, 9.884], [1.843, 8.073, 8.384], [3.144, 2.26, 6.431], [6.199, 6.419, 15.027], [1.388, 6.0, 6.385], [7.876, 0.874, 11.975], [4.971, 0.527, 5.678], [3.459, 8.084, 12.42], [1.742, 9.541, 5.486], [7.784, 5.926, 10.712], [8.966, 5.626, 8.38], [9.504, 7.821, 10.185], [0.872, 5.251, 14.663], [0.643, 9.047, 7.843], [0.4, 2.81, 6.606], [0.099, 1.332, 10.258], [2.182, 4.626, 6.147], [5.461, 10.298, 11.517], [6.082, 5.672, 16.472], [7.006, 9.18, 5.433], [5.868, 2.868, 6.122], [1.496, 6.551, 7.916], [10.315, 5.756, 6.088], [2.18, 7.852, 11.497], [6.396, 7.974, 9.687], [8.16, 8.385, 6.266], [6.672, 0.586, 10.94], [6.212, 3.062, 12.959], [10.125, 0.452, 6.215], [8.85, 5.644, 6.756], [9.757, 2.485, 10.985], [0.329, 9.528, 6.305], [2.179, 8.287, 9.939], [4.987, 1.571, 8.182], [6.686, 0.384, 14.398], [0.753, 8.261, 12.132], [9.874, 1.693, 7.187], [10.301, 10.328, 10.83], [8.882, 8.93, 12.638], [2.157, 7.042, 5.408], [5.132, 5.74, 10.598], [6.362, 6.774, 10.763], [1.759, 1.514, 10.274], [4.046, 0.515, 13.983], [5.635, 9.435, 7.598], [4.702, 1.822, 6.589], [6.578, 3.609, 8.484], [3.113, 8.473, 7.46], [1.072, 5.079, 11.552], [2.416, 5.456, 15.096], [1.97, 3.516, 8.495], [2.465, 2.935, 9.933], [10.328, 1.296, 8.672], [8.047, 4.34, 6.292], [5.473, 2.684, 9.27], [7.188, 3.207, 7.014], [5.518, 9.542, 5.984], [3.797, 2.2, 21.769], [0.297, 0.73, 23.162], [0.354, 9.613, 19.463], [7.293, 2.199, 21.774], [5.542, 4.687, 23.539], [5.548, 7.128, 23.59], [4.162, 1.122, 18.522], [5.549, 9.936, 23.535], [2.209, 3.555, 19.974], [5.614, 2.866, 16.163], [3.716, 3.62, 17.809], [2.196, 2.21, 18.384], [7.076, 8.501, 17.796], [5.422, 7.43, 17.597], [0.294, 4.728, 21.582], [0.291, 7.451, 21.777], [0.302, 9.979, 21.578], [0.213, 3.9, 15.276], [2.05, 9.934, 23.533], [5.404, 2.003, 14.342], [3.794, 4.728, 21.583], [3.645, 9.863, 19.417], [0.295, 2.202, 21.776], [7.386, 4.931, 19.47], [9.833, 0.451, 18.356], [3.795, 7.449, 21.779], [9.043, 4.687, 23.538], [0.54, 8.806, 17.618], [7.299, 7.447, 21.771], [10.639, 10.423, 16.403], [7.338, 9.684, 19.304], [9.04, 8.841, 19.975], [2.049, 1.875, 23.585], [3.798, 0.729, 23.16], [3.648, 5.076, 19.304], [9.041, 7.132, 23.597], [1.672, 1.382, 16.662], [0.203, 6.642, 15.168], [3.727, 6.082, 17.323], [3.801, 9.974, 21.578], [7.295, 5.981, 23.166], [9.043, 3.317, 22.064], [5.506, 9.032, 19.906], [3.843, 8.718, 17.757], [9.329, 1.786, 16.209], [1.746, 9.612, 15.402], [7.294, 0.732, 23.165], [9.045, 8.567, 22.062], [5.604, 6.101, 19.199], [2.043, 4.684, 23.538], [9.049, 9.94, 23.53], [5.513, 3.548, 19.863], [4.152, 4.526, 15.915], [2.044, 8.565, 22.062], [7.123, 1.053, 18.623], [9.235, 9.517, 15.238], [3.486, 2.926, 14.793], [5.543, 1.88, 23.592], [5.544, 3.319, 22.064], [5.548, 8.565, 22.063], [2.039, 7.126, 23.591], [7.296, 9.977, 21.581], [0.29, 5.98, 23.167], [5.71, 2.437, 18.167], [2.096, 8.639, 19.977], [2.046, 3.317, 22.062], [3.792, 5.979, 23.169], [8.997, 3.445, 20.005], [9.043, 1.88, 23.591], [7.296, 4.725, 21.583], [10.728, 4.817, 19.479], [6.403, 2.15, 10.481], [5.423, 7.831, 15.395], [0.372, 3.281, 18.183], [2.264, 6.205, 11.492], [5.094, 5.499, 14.19], [2.101, 7.634, 16.556], [5.252, 9.25, 13.451], [4.349, 6.092, 12.341], [9.248, 7.77, 14.352], [7.674, 6.654, 14.476], [9.083, 5.875, 19.114], [1.842, 5.935, 19.088], [4.077, 3.108, 9.963], [2.362, 1.085, 14.785], [8.992, 2.309, 18.223], [1.858, 0.584, 19.457], [0.346, 1.268, 14.308], [7.415, 3.631, 17.985], [8.775, 2.606, 13.813], [7.977, 2.912, 11.995], [8.544, 0.367, 13.822]]}, "notes_on_the_results": {"known_limit": "Where our DFT code holds a lanthanide's 4f shell in the core, it uses pslibrary's PAW files with an added f projector. That projector was set by agreement with VASP, so a repeat in VASP isn't wholly independent. "}, "run_times": ["melt and quench of 2 cells with the learned potential PET-MAD, 64 runs (164 atoms): 2,531 to 5,647 s each on 4 vCPUs (AMD EPYC, Intel Xeon).", "r²SCAN relaxation in our DFT code, 128 runs (164 atoms): 131 to 772 s each on 16 vCPUs (AMD EPYC, Intel Xeon).", "HSE06 single point in our DFT code, 4 runs (164 atoms): 539 to 1,003 s each on 16 vCPUs (AMD EPYC, Intel Xeon)."]}